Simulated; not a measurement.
{"formula": "AgPSe3", "space_group": "C2/m", "property": "band gap under pressure", "method": {"name": "r²SCAN+rVV10, from cells of slightly less and more volume with the shape and atoms relaxed, at 0 K", "program": "dft", "known_error": "In our tests of r²SCAN on nine mostly stiff crystals without moments, the gap's dE/d ln V was on average 1.0 eV from the measured one and its dE/dP 7 meV per GPa, though a soft crystal's error per GPa can be many times that."}, "notes": ["The remaining notes are on the crystal's structure and ground state.", "r²SCAN+rVV10 puts Cu's and Ag's filled d levels too high, so such a compound's gap is typically 0.6 to 1.1 eV too narrow, and can close."], "caution": "Some of these results are doubtful; see the notes after them.", "values": {"gap_slope_with_pressure_meV_per_GPa": 9.6, "gap_slope_with_log_volume_eV": -0.3, "least_direct_gap_slope_with_log_volume_eV": 0.25, "hydrostatic_bulk_modulus_GPa": 30.7}, "structure": {"cell": {"a": 12.088, "b": 7.108, "c": 6.92, "beta": 127.87}, "sites": [["Ag", "4g", 0, 0.2142, 0], ["P", "4i", 0.1586, 0, 0.7263], ["Se", "4h", 0, 0.2378, 0.5], ["Se", "4i", 0.2187, 0, 0.0979], ["Se", "4i", 0.3235, 0, 0.6895]], "relaxed_in": "r²SCAN+rVV10", "starting_structure": "a calculated one, made by putting other elements into a structure from the Materials Project or the Crystallography Open Database and relaxing it with the learned potential PET-OMat"}, "ground_state": {"method": "r²SCAN+rVV10", "program": "dft", "energy_above_hull_meV_per_atom": 15, "band_gap_eV": 0.98, "magnetic_order": "none"}, "notes_on_the_results": {"notes": ["With 2% less and more volume (steps of 0.02 in ln V), and the shape and atoms relaxed, the pressure changes by +0.67 and −0.56 GPa, which is a bulk modulus of 30.7 GPa. Each 1% of volume changes a by 0.08%, b by 0.40% and c by 0.52%, and the angles too.", "The r²SCAN+rVV10 gap changes by +6 meV when squeezed and by −6 meV when stretched, so dE/d ln V is −0.30 eV and dE/dP is 9.6 meV per GPa.", "The least direct gap changes by −4 meV when squeezed and by +6 meV when stretched, so its dE/d ln V is 0.25 eV and its dE/dP is −8.0 meV per GPa.", "In this method a strain lowers the structure's energy, so it is mechanically unstable, and these results are for it with its symmetry kept.", "A slope of under 1 eV in the volume is within the method's error, so even its sign is unsure."]}, "run_times": {"this_property": ["r²SCAN+rVV10 relaxation in a fixed cell, 9 runs (10 atoms, 189 k-points): from 18 s to 30 s (both of those: 4 steps) on 16 vCPUs (AMD EPYC), summing to 3.5 min.", "r²SCAN+rVV10 single point with band energies, 3 runs (10 atoms, 48 k-points): from 9 s (bands at 56 k-points) to 12 s (bands at 63 k-points) on 16 vCPUs (AMD EPYC), summing to 31 s.", "Together these used 64 vCPU-minutes."]}}